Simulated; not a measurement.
{"material": "amorphous SiO₂/largely crystalline HfO₂ with an oxide layer of 75% Y and 25% Gd", "family": "dipole layers between amorphous silica and largely crystalline hafnia", "design": {"dopant": "Y", "codopant": "Gd", "share": 25}, "added_cations_1e14_per_cm2": {"Gd": 1.81, "Y": 5.44}, "method": "Learned potentials made this structure. NEP89 quenched the two films, and PET-MAD relaxed them, and then, with every mass set to 25 u, melted the middle of the stack at 5000 K, held it at 3200 K for 4.5 ps, cooled it to 1400 K in 9 ps and then to 100 K, and relaxed it. r²SCAN in VASP at 420 eV (PAW, Γ point, dipole correction) then relaxed it for up to 12 steps, towards 0.12 eV/Å. Atoms tagged 0 stayed where the potentials put them, and those tagged 2 moved as one body. A threshold shift is the vacuum step of a blank, which is the same stack with a layer of HfO₂, less this stack's. The learned potential is poor for open 4f shells, so it melted Y in place of Gd, and only the DFT relaxation tells the two apart. There Gd is trivalent, with its 4f electrons held in the core, so their levels are left out of the gap. Our DFT code has no PAW file of Eu, Gd or Yb with 4f in the core, so VASP calculated these cells. The undoped ones are our DFT code's.", "check_against_measurements": "This method missed its check: for six elements, differences between mean shifts were 0.32 V off, where 0.25 was allowed and predicting no change gives 0.44. That supports a large change's direction, and not its size. The other quantities are unchecked. Measured with Gd alone, in other stacks: about −0.35 V from a cap of unknown dose, though +0.11 V without the gate's silicon overlayer (Caraveo-Frescas et al., Applied Physics Letters, 2012). Measured with Y alone, in other stacks: −0.14 V for 0.1 nm of its oxide, and −0.22 V for 0.7 nm (Zheng et al., IEEE Transactions on Electron Devices, 2022).", "limits": "There is no silicon channel, gate metal or fixed charge, and the layer was put at the interface by hand. The potentials have no explicit long-range electrostatics. PET-MAD's energies favour large dipoles more than r²SCAN's do, so it probably exaggerates differences between layers. The slab's free faces can set its gap. The melt's height is fixed by an assumed volume for each oxide, which the added thickness mostly repeats.", "note": "This is one small glass. Its step scatters from glass to glass by 0.6 to 1.2 V, depending on the layer, so only the mean of many is a prediction. A state's shares are of its weight inside VASP's PAW spheres, and another division would give other shares.", "zero_of_the_shifts": "The blank only adds HfO₂ to HfO₂, which should shift nothing, yet its vacuum step lies 0.26 ± 0.05 V from that of the stack with no layer, for an unknown cause. So the zero of these shifts is unsure by about that much, and those from the blank were mostly more negative than the measured ones.", "threshold_shift_of_all_cells_V": {"mean": -0.417, "standard_error": 0.066, "cells": 128, "mean_from_the_stack_with_no_layer": -0.152}, "r2SCAN": {"vacuum_step_hafnia_less_silica_eV": -1.467, "slab_gap_eV": 4.452, "highest_filled_state_shares": {"O": 0.91, "Si": 0.0, "Hf": 0.05, "Y": 0.02, "Gd": 0.03}, "lowest_empty_state_shares": {"O": 0.21, "Si": 0.02, "Hf": 0.56, "Y": 0.13, "Gd": 0.08}, "threshold_shift_V": -0.919, "largest_force_left_eV_per_angstrom": 0.085, "dopants": {"Gd": {"effective_coordination_number": 4.96, "oxygen_bond_angstrom": 2.219, "share_of_its_oxygens_on_Si": 0.78, "share_of_its_oxygens_on_Hf": 0.44}, "Y": {"effective_coordination_number": 5.05, "oxygen_bond_angstrom": 2.251, "share_of_its_oxygens_on_Si": 0.41, "share_of_its_oxygens_on_Hf": 0.7}}, "Si_O_Si_bridges": 40, "oxygens_on_one_Si": 16, "O_O_bonds": 0}, "structure_from_the_learned_potentials": {"cell_angstrom": [10.5, 10.5, 29.0], "elements": "O Si Si Si O O O Si O O O Si Si O Si O Si Si Si O Si O O Si O O O Si Si O O O O O Si O O Si O O Si O O O O Si O O Si O O O O Si O Si O O O Si Si O O Si O O O O O O O O Hf O O Hf O O O O Hf O O Hf Hf O Hf O O O Hf O Hf O O O O O Hf O Hf O O O Hf O O Hf O O Hf Hf O O Hf O O O O Hf Hf O O O O Hf O Hf O O Hf O O O Hf O O O Hf O Hf O O Hf Y O O Y O O O O Y O O O O Gd Y Y Gd Y O O", "tags": "11100011111001000110111001011001110001011000001100101011000001110010000121212211121221122211111221212111221211112122221122111122221211222222112111111111111111111111", "positions_angstrom": [[1.741, 4.161, 14.157], [2.513, 5.658, 14.294], [6.779, 6.885, 8.951], [1.159, 3.825, 5.846], [6.919, 7.622, 5.862], [6.469, 1.469, 6.084], [9.942, 4.379, 9.855], [8.336, 4.281, 10.209], [0.769, 9.696, 15.073], [8.857, 7.172, 11.852], [4.116, 0.846, 10.643], [8.874, 3.632, 6.172], [10.361, 4.846, 8.347], [1.576, 1.816, 15.627], [3.841, 4.795, 5.65], [1.033, 4.197, 7.433], [7.846, 0.888, 6.761], [8.282, 1.158, 9.818], [3.395, 10.006, 10.121], [4.77, 3.497, 5.251], [6.777, 4.601, 12.79], [7.647, 0.369, 11.098], [7.3, 0.168, 18.187], [8.081, 8.376, 6.746], [1.217, 0.791, 8.083], [8.134, 4.484, 11.844], [1.856, 8.238, 7.264], [2.427, 2.756, 14.65], [0.55, 10.457, 9.277], [8.982, 2.022, 6.465], [10.392, 9.069, 8.716], [3.742, 5.814, 13.289], [6.4, 7.444, 10.438], [6.813, 0.654, 13.653], [2.26, 1.358, 6.98], [3.602, 4.779, 7.249], [3.718, 9.927, 8.474], [7.651, 10.269, 12.622], [2.317, 4.683, 5.058], [7.905, 2.748, 9.922], [9.703, 9.604, 14.708], [7.567, 8.204, 8.305], [1.594, 2.268, 5.832], [10.159, 4.002, 5.22], [4.715, 6.122, 5.329], [6.066, 3.047, 6.134], [5.622, 3.571, 12.33], [6.809, 8.794, 12.545], [0.318, 7.854, 7.74], [0.245, 6.421, 8.513], [1.748, 10.167, 10.315], [8.157, 9.908, 6.205], [9.879, 0.877, 9.916], [4.162, 3.597, 8.192], [7.144, 7.222, 18.319], [7.305, 7.408, 11.8], [7.372, 3.883, 5.61], [3.384, 2.216, 7.793], [7.768, 0.681, 8.346], [3.17, 9.232, 7.097], [5.41, 7.195, 6.338], [3.974, 3.972, 9.713], [7.52, 5.471, 9.418], [3.336, 4.343, 16.792], [5.585, 6.609, 7.854], [2.811, 0.039, 6.204], [3.232, 2.034, 13.46], [9.612, 7.793, 6.619], [8.996, 4.578, 7.494], [4.389, 8.449, 6.406], [5.712, 3.369, 7.706], [4.52, 4.161, 17.845], [4.169, 0.105, 23.513], [9.964, 0.184, 18.187], [5.642, 0.106, 22.128], [5.637, 10.078, 19.266], [2.877, 8.862, 23.886], [8.162, 7.104, 21.934], [2.14, 10.409, 17.833], [6.958, 8.976, 20.34], [8.649, 0.297, 19.734], [8.165, 3.605, 21.935], [1.731, 6.941, 18.232], [4.169, 3.605, 23.516], [6.753, 5.358, 22.42], [8.921, 5.522, 15.427], [8.159, 7.115, 16.399], [5.636, 7.106, 22.126], [0.07, 1.855, 23.936], [0.07, 8.856, 23.939], [6.776, 0.09, 16.2], [1.647, 8.819, 20.225], [0.484, 5.371, 18.475], [1.797, 1.859, 20.081], [1.714, 5.274, 20.168], [2.916, 0.106, 21.928], [5.317, 8.854, 23.942], [4.376, 6.947, 18.074], [9.421, 3.605, 23.517], [9.471, 8.848, 19.89], [1.503, 5.36, 22.414], [4.395, 1.162, 19.5], [5.157, 9.441, 17.399], [6.419, 5.871, 16.402], [1.506, 1.857, 22.413], [0.385, 7.108, 22.124], [7.016, 5.429, 20.329], [6.756, 1.855, 22.422], [9.728, 3.807, 17.401], [7.167, 4.028, 18.206], [8.264, 3.56, 19.855], [8.416, 7.172, 19.854], [5.641, 3.606, 22.129], [9.51, 5.333, 19.841], [1.506, 8.858, 22.412], [0.39, 0.107, 22.123], [0.068, 5.357, 23.939], [5.315, 5.357, 23.942], [3.698, 3.264, 15.615], [7.875, 3.969, 16.323], [9.419, 7.106, 23.516], [8.167, 0.099, 21.936], [4.37, 5.475, 20.096], [9.656, 6.989, 17.846], [6.467, 6.253, 12.718], [2.726, 0.067, 19.794], [2.914, 3.608, 21.932], [9.424, 0.103, 23.515], [8.128, 5.358, 23.89], [8.13, 1.858, 23.891], [5.064, 7.699, 16.366], [2.874, 5.362, 23.885], [3.088, 5.697, 15.894], [7.129, 1.825, 20.312], [6.755, 8.856, 22.419], [2.91, 7.115, 21.93], [0.389, 3.608, 22.124], [2.878, 1.858, 23.885], [4.166, 7.107, 23.514], [5.318, 1.855, 23.942], [3.111, 7.073, 19.758], [4.119, 8.925, 19.889], [8.128, 8.855, 23.892], [5.832, 5.585, 18.645], [3.374, 3.494, 19.791], [1.36, 6.706, 13.981], [9.171, 9.981, 13.172], [0.522, 1.942, 17.793], [3.784, 8.753, 11.066], [9.318, 7.984, 14.882], [9.62, 2.148, 19.673], [2.014, 3.95, 17.728], [0.474, 8.806, 18.256], [4.885, 0.634, 15.524], [8.739, 10.379, 15.735], [6.81, 8.486, 15.713], [7.104, 2.167, 16.051], [3.865, 2.734, 11.374], [2.819, 10.308, 15.695], [9.852, 6.315, 13.588], [5.57, 2.305, 14.352], [4.469, 7.793, 12.78], [3.925, 8.387, 14.896], [7.07, 4.085, 14.29]]}, "structure_after_r2SCAN": {"cell_angstrom": [10.5, 10.5, 29.0], "elements": "O Si Si Si O O O Si O O O Si Si O Si O Si Si Si O Si O O Si O O O Si Si O O O O O Si O O Si O O Si O O O O Si O O Si O O O O Si O Si O O O Si Si O O Si O O O O O O O O Hf O O Hf O O O O Hf O O Hf Hf O Hf O O O Hf O Hf O O O O O Hf O Hf O O O Hf O O Hf O O Hf Hf O O Hf O O O O Hf Hf O O O O Hf O Hf O O Hf O O O Hf O O O Hf O Hf O O Hf Y O O Y O O O O Y O O O O Gd Y Y Gd Y O O", "tags": "11100011111001000110111001011001110001011000001100101011000001110010000121212211121221122211111221212111221211112122221122111122221211222222112111111111111111111111", "positions_angstrom": [[1.524, 4.371, 14.086], [2.379, 5.835, 14.156], [6.763, 6.908, 8.945], [1.159, 3.825, 5.846], [6.919, 7.622, 5.862], [6.469, 1.469, 6.084], [9.94, 4.387, 9.856], [8.322, 4.316, 10.185], [0.629, 9.808, 15.068], [8.798, 7.259, 11.782], [4.101, 0.858, 10.646], [8.874, 3.632, 6.172], [10.361, 4.846, 8.347], [1.346, 2.028, 15.563], [3.841, 4.795, 5.65], [1.033, 4.197, 7.433], [7.846, 0.888, 6.761], [8.256, 1.198, 9.805], [3.372, 10.031, 10.101], [4.77, 3.497, 5.251], [6.706, 4.687, 12.706], [7.563, 0.477, 11.084], [7.128, 0.399, 18.042], [8.081, 8.376, 6.746], [1.217, 0.791, 8.083], [8.093, 4.532, 11.812], [1.856, 8.238, 7.264], [2.194, 2.949, 14.575], [0.525, 10.468, 9.274], [8.982, 2.022, 6.465], [10.392, 9.069, 8.716], [3.631, 5.876, 13.169], [6.344, 7.502, 10.399], [6.689, 0.74, 13.65], [2.26, 1.358, 6.98], [3.602, 4.779, 7.249], [3.718, 9.927, 8.474], [7.543, 10.382, 12.603], [2.317, 4.683, 5.058], [7.9, 2.792, 9.87], [9.582, 9.7, 14.643], [7.567, 8.204, 8.305], [1.594, 2.268, 5.832], [10.159, 4.002, 5.22], [4.715, 6.122, 5.329], [6.066, 3.047, 6.134], [5.55, 3.667, 12.225], [6.752, 8.89, 12.494], [0.318, 7.854, 7.74], [0.245, 6.421, 8.513], [1.729, 10.21, 10.311], [8.157, 9.908, 6.205], [9.85, 0.889, 9.912], [4.162, 3.597, 8.192], [6.953, 7.451, 18.132], [7.249, 7.508, 11.754], [7.372, 3.883, 5.61], [3.384, 2.216, 7.793], [7.768, 0.681, 8.346], [3.17, 9.232, 7.097], [5.41, 7.195, 6.338], [3.943, 4.036, 9.688], [7.517, 5.509, 9.405], [3.163, 4.583, 16.662], [5.585, 6.609, 7.854], [2.811, 0.039, 6.204], [2.977, 2.166, 13.409], [9.612, 7.793, 6.619], [8.996, 4.578, 7.494], [4.389, 8.449, 6.406], [5.712, 3.369, 7.706], [4.366, 4.392, 17.689], [3.979, 0.38, 23.318], [9.798, 0.468, 18.077], [5.451, 0.381, 21.933], [5.455, 10.329, 19.088], [2.686, 9.137, 23.69], [7.971, 7.379, 21.738], [1.977, 10.636, 17.677], [6.767, 9.24, 20.158], [8.462, 0.548, 19.58], [7.975, 3.88, 21.739], [1.538, 7.207, 18.067], [3.979, 3.88, 23.32], [6.563, 5.633, 22.224], [8.787, 5.664, 15.342], [7.984, 7.286, 16.232], [5.446, 7.381, 21.93], [-0.12, 2.13, 23.741], [-0.12, 9.131, 23.743], [6.633, 0.232, 16.063], [1.456, 9.088, 20.043], [0.306, 5.646, 18.346], [1.625, 2.108, 19.884], [1.523, 5.566, 20.007], [2.726, 0.381, 21.732], [5.127, 9.129, 23.746], [4.187, 7.177, 17.918], [9.231, 3.88, 23.321], [9.27, 9.09, 19.684], [1.313, 5.635, 22.218], [4.206, 1.406, 19.305], [5.043, 9.624, 17.244], [6.225, 6.09, 16.235], [1.316, 2.132, 22.217], [0.195, 7.384, 21.928], [6.832, 5.693, 20.149], [6.566, 2.13, 22.226], [9.547, 4.016, 17.363], [6.987, 4.275, 18.05], [8.111, 3.817, 19.683], [8.228, 7.425, 19.668], [5.451, 3.881, 21.933], [9.326, 5.6, 19.69], [1.315, 9.133, 22.216], [0.2, 0.382, 21.927], [-0.122, 5.632, 23.743], [5.124, 5.632, 23.746], [3.487, 3.471, 15.501], [7.751, 4.116, 16.226], [9.229, 7.381, 23.32], [7.977, 0.374, 21.74], [4.182, 5.728, 19.926], [9.46, 7.216, 17.685], [6.415, 6.337, 12.65], [2.548, 0.298, 19.62], [2.724, 3.883, 21.736], [9.234, 0.378, 23.319], [7.937, 5.633, 23.694], [7.94, 2.133, 23.695], [4.918, 7.891, 16.226], [2.684, 5.637, 23.689], [2.943, 5.925, 15.748], [6.937, 2.108, 20.131], [6.564, 9.131, 22.223], [2.719, 7.39, 21.734], [0.198, 3.883, 21.928], [2.687, 2.134, 23.689], [3.976, 7.382, 23.318], [5.128, 2.13, 23.746], [2.925, 7.331, 19.576], [3.932, 9.18, 19.69], [7.937, 9.13, 23.696], [5.651, 5.827, 18.486], [3.236, 3.721, 19.631], [1.274, 6.919, 13.805], [9.079, 10.159, 13.13], [0.398, 2.194, 17.757], [3.732, 8.747, 10.995], [9.192, 8.082, 14.731], [9.438, 2.385, 19.594], [1.838, 4.233, 17.59], [0.268, 9.076, 18.016], [4.73, 0.816, 15.442], [8.605, 10.398, 15.712], [6.646, 8.647, 15.525], [7.001, 2.307, 15.95], [3.739, 2.771, 11.331], [2.67, 10.514, 15.552], [9.784, 6.383, 13.497], [5.413, 2.481, 14.297], [4.402, 7.851, 12.712], [3.795, 8.57, 14.745], [6.97, 4.218, 14.219]]}, "run_times": ["melt and quench of 2 cells with the learned potential PET-MAD, 64 runs (164 atoms): 2,762 to 4,802 s each on 4 vCPUs (AMD EPYC, Intel Xeon).", "r²SCAN relaxation in VASP, 128 runs (164 atoms): 996 to 7,577 s each on 16 vCPUs (AMD EPYC, Intel Xeon).", "HSE06 single point in VASP, 4 runs (164 atoms): 1,537 to 2,194 s each on 16 vCPUs (AMD EPYC, Intel Xeon)."]}